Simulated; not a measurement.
{"formula": "SrCa2AsN", "space_group": "P4/mmm", "property": "elastic stiffness", "method": {"name": "r²SCAN, from the stresses under strains of about 1% with the atoms relaxed, at 0 K", "program": "dft", "known_error": "In our tests of r²SCAN on semiconductors and insulators without moments, the bulk modulus was typically 6% from the measured one (167 crystals), and the shear modulus 4%, mostly too high (57)."}, "notes": ["The constants are the independent ones, in Voigt's notation, with x along a and y in the plane of a and b.", "The first three moduli are a polycrystal's, as Hill's means of Reuss's and Voigt's bounds, and they give the sound speeds and the Debye temperature. The hydrostatic bulk modulus is a single crystal's, in the limit of zero pressure. The minimum conductivity is Cahill's estimate of what vibrations alone would carry in the same solid fully disordered, at high temperature, and isn't the crystal's.", "An elastically stable crystal can still have unstable vibrations."], "values": {"bulk_modulus_GPa": 61.0, "shear_modulus_GPa": 50.8, "young_modulus_GPa": 119, "poisson_ratio": 0.17, "elastically_stable": true, "elastic_constants_GPa": {"C11": 141, "C12": 29.5, "C13": 18.0, "C33": 137, "C44": 41.8, "C66": 56.3}, "density_g_per_cm3": 3.71, "hydrostatic_bulk_modulus_GPa": 60.9, "bulk_modulus_bounds_GPa": [60.9, 61.0], "shear_modulus_bounds_GPa": [50.2, 51.5], "universal_anisotropy_index": 0.14, "bulk_over_shear_modulus": 1.2, "young_moduli_along_x_y_z_GPa": [133, 133, 133], "linear_compressibilities_along_x_y_z_per_TPa": [5.25, 5.25, 5.93], "longitudinal_sound_speed_km_per_s": 5.89, "transverse_sound_speed_km_per_s": 3.7, "mean_sound_speed_km_per_s": 4.08, "debye_temperature_K": 427, "minimum_lattice_thermal_conductivity_W_per_m_K": 0.92}, "structure": {"cell": {"a": 4.767, "c": 5.061}, "sites": [["Sr", "1a", 0, 0, 0], ["Ca", "2e", 0, 0.5, 0.5], ["As", "1c", 0.5, 0.5, 0], ["N", "1b", 0, 0, 0.5]], "relaxed_in": "r²SCAN", "starting_structure": "a calculated one from the Alexandria database"}, "ground_state": {"method": "r²SCAN", "program": "dft", "energy_above_hull_meV_per_atom": 32, "magnetic_order": "none"}, "notes_on_the_results": {"notes": ["The remaining notes are on the crystal's structure and ground state.", "At its size, the gap in r²SCAN is typically 20 to 40% too narrow, by our tests, and can be under half the real one."]}, "run_times": {"this_property": ["r²SCAN relaxation in a fixed cell for the elastic constants, 2 runs (5 atoms, 432 k-points, 1 step): 7 to 10 s each on 16 vCPUs (AMD EPYC).", "r²SCAN relaxation in a fixed cell for the elastic constants, 2 runs (5 atoms, 432 k-points, 1 step): 12 s each on 4 vCPUs (AMD EPYC).", "Together these used 6.1 vCPU-minutes."]}}